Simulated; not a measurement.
{"formula": "LiHSO4", "space_group": "P2_1/c", "property": "Seebeck coefficient against doping and temperature", "of": {"carriers": "holes"}, "method": {"name": "Boltzmann equation at a constant relaxation time, on r²SCAN's bands with spin–orbit coupling and without rVV10", "program": "The DFT code and BoltzTraP2 26.3.1", "known_error": "In our only tests with gaps over 1 eV in r²SCAN, on three oxides and TiCoSb, whose gaps reach 2.2 eV, it fell short of all 14 measured coefficients, typically by a third. Our checks add no k-points between the lines that a note describes, so a value can occasionally be off by several times what they show, above all where many bands cross near an edge, as in a supercell."}, "notes": ["Each mass is that of one parabolic band with as many holes and the same conductivity or Seebeck coefficient.", "The values without an axis are for grains of all orientations side by side. In so low a symmetry the axes are the conductivity's principal ones, which are found anew at each doping and temperature.", "While one sign of carrier conducts, the coefficient depends on how the relaxation time changes with energy, and not on its length. The second set of values has scattering in proportion to the density of states, which in doped crystals missed measurements by more, nearly always falling short, and sometimes had the wrong sign.", "Doping only moves the Fermi level in the static crystal's bands, which is crude at 10²¹ per cm³. Phonon drag and polarons are left out, and whether the crystal can be so doped or so heated isn't calculated.", "The remaining notes are on the crystal's structure and ground state.", "The gap in r²SCAN+rVV10 is typically 20 to 30% too narrow, by our tests."], "caution": "Some of these results are doubtful; see the notes after them.", "values": {"net_doping_per_cm3": [1e+18, 1e+19, 1e+20, 1e+21], "seebeck_coefficient_microvolt_per_K": {"300 K": [817, 619, 420, 221], "600 K": [868, 670, 472, 273], "900 K": [898, 700, 501, 302]}, "seebeck_coefficient_with_scattering_by_density_of_states_microvolt_per_K": {"300 K": [806, 608, 410, 212], "600 K": [859, 661, 462, 264], "900 K": [899, 700, 502, 304]}, "seebeck_coefficient_by_axis_microvolt_per_K": {"best conducting": {"300 K": [804, 605, 407, 207], "600 K": [852, 654, 455, 256], "900 K": [889, 691, 492, 294]}, "second": {"300 K": [828, 629, 431, 233], "600 K": [873, 675, 476, 277], "900 K": [895, 697, 498, 299]}, "third": {"300 K": [858, 660, 461, 264], "600 K": [908, 710, 511, 312], "900 K": [921, 723, 524, 325]}}, "conductivity_over_relaxation_time_1e18_per_ohm_m_s": {"300 K": [0.0027, 0.027, 0.27, 2.6], "600 K": [0.0019, 0.019, 0.19, 1.8], "900 K": [0.0014, 0.014, 0.14, 1.4]}, "conductivity_over_relaxation_time_by_axis_1e18_per_ohm_m_s": {"best conducting": {"300 K": [0.0049, 0.049, 0.49, 4.6], "600 K": [0.0031, 0.031, 0.3, 2.9], "900 K": [0.0022, 0.022, 0.22, 2.1]}, "second": {"300 K": [0.002, 0.02, 0.2, 2.0], "600 K": [0.0015, 0.015, 0.15, 1.5], "900 K": [0.0012, 0.012, 0.12, 1.1]}, "third": {"300 K": [0.0011, 0.011, 0.11, 1.1], "600 K": [0.0011, 0.011, 0.11, 1.1], "900 K": [0.00096, 0.0096, 0.095, 0.95]}}, "fermi_level_below_the_valence_band_top_eV": {"300 K": [-0.2, -0.14, -0.08, -0.01], "600 K": [-0.44, -0.32, -0.2, -0.08], "900 K": [-0.69, -0.52, -0.34, -0.15]}, "conductivity_mass_in_electron_masses": {"300 K": [11, 11, 11, 11], "600 K": [15, 15, 15, 15], "900 K": [19, 19, 20, 20]}, "seebeck_mass_in_electron_masses": {"300 K": [12, 12, 12, 12], "600 K": [9.1, 9.1, 9.1, 8.8], "900 K": [7.6, 7.6, 7.6, 7.5]}, "highest_power_factor_over_relaxation_time_1e10_W_per_m_K2_s": {"300 K": 13, "600 K": 14, "900 K": 13}, "doping_at_that_power_factor_per_cm3": {"300 K": 1e+21, "600 K": 1e+21, "900 K": 1e+21}, "seebeck_coefficient_at_that_power_factor_microvolt_per_K": {"300 K": 221, "600 K": 273, "900 K": 302}, "gap_of_these_bands_eV": 7.01}, "structure": {"cell": {"a": 4.928, "b": 7.199, "c": 8.564, "beta": 92.77}, "sites": [["Li", "4e", 0.0128, 0.1978, 0.0047], ["H", "4e", 0.3426, 0.6165, 0.2684], ["S", "4e", 0.2901, 0.5164, 0.7887], ["O", "4e", 0.1793, 0.5083, 0.6265], ["O", "4e", 0.1937, 0.1336, 0.3825], ["O", "4e", 0.2506, 0.7001, 0.8582], ["O", "4e", 0.3955, 0.0024, 0.7165]], "relaxed_in": "r²SCAN+rVV10", "starting_structure": "a calculated one from the Materials Project"}, "ground_state": {"method": "r²SCAN+rVV10", "program": "dft", "energy_above_hull_meV_per_atom": 0, "magnetic_order": "none"}, "notes_on_the_results": {"notes": ["The holes are so heavy that they may hop rather than move in bands, which the calculation assumes.", "The bands have a gap of 7.01 eV, against a gap of 7.01 eV without spin–orbit coupling.", "Within 0.3 eV of their top, the valence bands have maxima at the zone-boundary point k = (0.5, 0, −0.5) (one valley), at the zone-boundary point k = (0.5, 0.5, −0.5) (one valley), at Γ (one valley, 0.01 eV lower), at the zone-boundary point k = (0.5, 0, 0) (one valley, shared by 2 bands, 0.05 eV lower) and further off at other points. Here k is in the reciprocal axes of the conventional cell. Valleys with a barrier of under 15 meV between them count as one. Where two bands cross, the interpolation can make the crossing look like a valley.", "The sums count the calculated bands' states within 1.2 eV of the band edges, with BoltzTraP2's limit on the Fermi function's argument (fd._FD_XMAX) set to 60. For the second set, our script finds the mean squared velocity at each energy in bins of 0.005 meV, on up to eight randomly shifted k-meshes.", "BoltzTraP2 interpolated the bands from 435 k-points that symmetry leaves distinct, and misses further points near the edges by about 1 meV. The crystal's lattice planes lie up to 8.6 Å apart, so each k-point near a band edge was put on a line of 12 across the zone, at right angles to those planes. As a check, the sums were repeated with lines of half as many, and with a Fourier series that is smoother from one line to the next, each time with other random shifts. That changes the given tables of Seebeck coefficients and conductivities by 3% or less, with a coefficient's size taken as at least 86 μV/K and at most 500.", "The highest power factor is sought among the dopings of 10¹⁷ to 10²¹ per cm³ that give the coefficient the carriers' own sign, and leave the Fermi level within 0.5 eV of the gap. At 300, 600 and 900 K it is still rising at one of those limits."]}, "run_times": {"this_property": ["r²SCAN single point (28 atoms, 36 k-points): 14 s on 4 vCPUs (Intel Xeon).", "r²SCAN single point (28 atoms, 144 k-points): 18 s on 16 vCPUs (Intel Xeon).", "r²SCAN single point with band energies, 2 runs (28 atoms, 36 k-points): 5 s (bands at 28 k-points) and 21 s (bands at 91 k-points) on 16 vCPUs.", "r²SCAN+SOC single point with band energies, 3 runs (28 atoms, 36 k-points): from 20 s (bands at 35 k-points) to 71 s (bands at 82 k-points) on 16 vCPUs (Intel Xeon), summing to 2.3 min.", "r²SCAN+SOC single point with band energies, 2 runs (28 atoms, 36 k-points, bands at 156 k-points): 2.1 to 2.2 min each on 16 vCPUs (Intel Xeon).", "BoltzTraP2, band interpolation and Boltzmann transport, 3 runs (28 atoms, 14 bands): from 21 s to 39 s (both of those: 435 irreducible k-points) on 4 vCPUs (AMD EPYC), summing to 98 s.", "BoltzTraP2, band interpolation and search for valleys (28 atoms, 14 bands, 129 irreducible k-points): 2 s on 4 vCPUs (AMD EPYC).", "Together these used 2.1 vCPU-hours."]}}